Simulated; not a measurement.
{"formula": "K2ThSe3", "space_group": "C2/m", "property": "Bader charges", "method": {"name": "r²SCAN+rVV10, with Bader's analysis of the density", "program": "our DFT code", "known_error": "In our tests on over 100 crystals, our DFT code's and VASP's mean charges of an element differed by 0.01 e in the median, and by about 0.3 e at most, in perchlorates, where our DFT code's match a calculation with all the electrons."}, "notes": ["A Bader charge is not an oxidation state: in a salt it's usually smaller, and in an alloy it also counts how the atoms share the space.", "Our own script averages the atoms' charges, and gives any maximum of the density on a bond between two like atoms of a non-metal or metalloid to those atoms.", "The values leave out spin–orbit coupling.", "The remaining notes are on the crystal's structure and ground state.", "The gap in r²SCAN+rVV10 is typically 20 to 30% too narrow, by our tests."], "structure": {"cell": {"a": 7.654, "b": 13.24, "c": 7.952, "beta": 108.81}, "sites": [["K", "2a", 0, 0, 0], ["K", "2d", 0, 0.5, 0.5], ["K", "4g", 0, 0.3445, 0], ["Th", "4h", 0, 0.1679, 0.5], ["Se", "4i", 0.2073, 0, 0.714], ["Se", "8j", 0.2435, 0.183, 0.2824]], "relaxed_in": "r²SCAN+rVV10", "starting_structure": "a calculated one from the Alexandria database"}, "values": {"mean_charges_e": {"K": 0.8, "Th": 2.26, "Se": -1.29}, "mean_basin_volumes_Å3": {"K": 21.7, "Th": 22.4, "Se": 41.6}}, "ground_state": {"method": "r²SCAN+rVV10", "program": "our DFT code", "energy_above_hull_meV_per_atom": 0, "magnetic_order": "none"}, "run_times": {"this_property": ["Our DFT code, r²SCAN+rVV10 single point with Bader charges (12 atoms, 96 k-points): 12 s on 16 vCPUs (AMD EPYC)."]}}